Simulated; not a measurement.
{"formula": "SrAl2O4", "space_group": "Ama2", "property": "band gap under pressure", "method": {"name": "r²SCAN, from cells of slightly less and more volume with the shape and atoms relaxed, at 0 K", "program": "dft", "known_error": "In our tests of r²SCAN on nine mostly stiff crystals without moments, the gap's dE/d ln V was on average 1.0 eV from the measured one and its dE/dP 7 meV per GPa, though a soft crystal's error per GPa can be many times that."}, "notes": ["The remaining notes are on the crystal's structure and ground state.", "The gap in r²SCAN is typically 20 to 30% too narrow, by our tests."], "caution": "Some of these results are doubtful; see the notes after them.", "structure": {"cell": {"a": 8.49, "b": 8.859, "c": 5.127}, "sites": [["Sr", "4b", 0.25, 0.0043, 0], ["Al", "8c", 0.054, 0.1744, 0.4664], ["O", "4a", 0, 0, 0.3334], ["O", "4b", 0.25, 0.2033, 0.3744], ["O", "8c", 0.0449, 0.1774, 0.8085]], "relaxed_in": "r²SCAN", "starting_structure": "a calculated one from the Open Quantum Materials Database"}, "values": {"gap_slope_with_pressure_meV_per_GPa": 39.3, "gap_slope_with_log_volume_eV": -3.55, "least_direct_gap_slope_with_log_volume_eV": -3.55, "hydrostatic_bulk_modulus_GPa": 90.4}, "ground_state": {"method": "r²SCAN", "program": "dft", "energy_above_hull_meV_per_atom": 15, "band_gap_eV": 4.51, "magnetic_order": "none"}, "notes_on_the_results": {"notes": ["With 2% less and more volume (steps of 0.02 in ln V), and the shape and atoms relaxed, the pressure changes by +1.89 and −1.73 GPa, which is a bulk modulus of 90.4 GPa. Each 1% of volume changes a by 0.39%, b by 0.25% and c by 0.36%.", "The r²SCAN gap changes by +70 meV when squeezed and by −72 meV when stretched, so dE/d ln V is −3.55 eV and dE/dP is 39.3 meV per GPa.", "The gap stays direct, so the least direct gap has nearly the same slope.", "Its elastic constants didn't settle whether the structure is mechanically stable, and these results are for it with its symmetry kept.", "The remaining notes are on the crystal's structure and ground state.", "The crystal lies 15 meV per atom above another structure of this formula, a measured one (COD 2002284) in space group P2_1."]}, "run_times": {"this_property": ["r²SCAN relaxation in a fixed cell, 6 runs (14 atoms, 180 k-points): from 9 s (2 steps) to 16 s (4 steps) on 16 vCPUs (AMD EPYC), summing to 70 s.", "r²SCAN single point with band energies, 3 runs (14 atoms, 48 k-points, bands at 42 k-points): 16 to 18 s each on 4 vCPUs (AMD EPYC), summing to 52 s.", "Together these used 22 vCPU-minutes."]}}